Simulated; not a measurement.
{"material": "P6₃/mmc AuSn(10-11) on P2₁3 CoSi(100)", "family": "joints between two conductors", "design": {"substrate": "CoSi", "film": "AuSn", "fit": 1}, "method": "One abrupt interface between two stoichiometric slabs in vacuum, at 0 K, with the film strained to the substrate. Indices are on the axes of each space group's standard setting. Each crystal was relaxed beforehand in r²SCAN+rVV10 in VASP. The learned potential PET-MAD ranked its faces and endings, and with D3 chose the arrangement, and but for magnetic metals and some other magnets set the film's thinning and inner displacements and each slab's far face, which DFT holds as they are. r²SCAN+rVV10 in our DFT code (PAW, 480 eV, dipole correction) relaxed up to 6 Å on each side of the interface, and the same atoms of each slab alone, for up to three pairs of endings. The values are those of the pair with the highest work of separation less the cost of its two cuts, which is the potential's less what the bare slabs gain in DFT.", "check_against_measurements": {"summary": "The works were compared with published values for 30 pairs. The 6 pairs of solid elements, whose values rest on estimated surface energies, were 0.27 J/m² off (root mean square), but the 24 of a metal on a carbide, nitride or boride, mostly measured as liquid drops and then raised by 28% (the median by which the solid metals' calculated surface energies exceed their liquids' measured surface tensions), were 1.3 J/m² too high on average, and their differences hardly beat predicting none (1.15 against 1.26 J/m²). The work functions of 41 faces, nearly all of elements, were 0.31 eV off, and 0.11 eV too low on average. Works between other compounds, and the distance, are unchecked. About a fifth of the library was added after this comparison: most of its magnets, ordered alloys and semimetals, every crystal of over 24 atoms, and those with Pr, Nd or a noble gas.", "properties": {"work of separation": {"bar": "missed, with an error in a change of 1.18 J/m², against a bar of 0.45 and 1.44 for predicting no change", "least_change_taken_as_resolved": "1.45 J/m²"}, "contact potential": {"bar": "missed, with an error in a change of 0.41 eV, against a bar of 0.30 and 0.82 for predicting no change", "least_change_taken_as_resolved": "0.45 eV"}}}, "warnings": ["Nothing tests how far the two crystals would react in time, or whether this interface could be grown. Other faces, endings or oxygen contents can give very different values."], "substrate": {"formula": "CoSi", "space_group": "P2_13", "lattice_lengths_A": [4.376, 4.376, 4.376], "face": "(100)", "cells_in_the_ending": 1, "outer_planes_before_relaxing": "CoSi, CoSi at 0.9 Å, CoSi at 2.2 Å", "on_the_relaxed_bare_face": "each element's outermost atom lies at a depth of 0.0 Å for Si and 0.0 Å for Co", "bare_work_function_eV": 4.6}, "film": {"formula": "AuSn", "space_group": "P6_3/mmc", "lattice_lengths_A": [4.334, 4.334, 5.586], "face": "(10-11)", "cells_in_the_ending": 1, "outer_planes_before_relaxing": "Au, AuSn at 1.4 Å, Sn at 1.8 Å", "on_the_relaxed_bare_face": "each element's outermost atom lies at a depth of 0.0 Å for Au and 0.9 Å for Sn", "note": "The lattice lengths are the unstrained crystal's, and the bare levels the strained film's.", "bare_work_function_eV": 4.64}, "fit": "2 cells of AuSn(10-11) on 3 of CoSi(100), with [1-210] along [010], in 57.4 Å² and 104 atoms; the film is strained by +1.0% and −2.5% in the plane and +1.2% along its normal", "values": {"work_of_separation_J_per_m2": 2.09, "shortest_distance_across_A": 2.29, "contact_potential_eV": 0.04}, "standard_errors": {"work_of_separation_J_per_m2": 0.02, "contact_potential_eV": 0.13, "shortest_distance_across_A": 0.1}, "definitions": {"work_of_separation_J_per_m2": "The energy to part the interface into two relaxed slabs, with the film still strained.", "shortest_distance_across_A": "The shortest distance between an atom of the substrate and one of the film.", "contact_potential_eV": "The film's work function less the substrate's, on the bare faces that join.", "standard_errors": "Rough allowances for tied endings, a field in a slab, charge in r²SCAN's bands or a semimetal's gap on the k-mesh. They aren't statistical, and leave out the method's own error."}, "search": ["the learned potential PET-MAD, with D3's dispersion, relaxed 32 placings of 2 pairs of endings, and has a work of separation of 2.12 J/m² for this one", "CoSi ends, before relaxing and in one cell of its face, in CoSi, CoSi at 0.9 Å, CoSi at 2.2 Å", "AuSn ends, before relaxing and in one cell of its face, in Au, AuSn at 1.4 Å, Sn at 1.8 Å"], "other_endings": ["in the same DFT with AuSn ending in AuSn, Sn at 0.5 Å, Au at 1.8 Å, which ranks 0.04 J/m² behind: contact potential −0.22 eV and work of separation 2.04 J/m², with a bare work function of 4.38 eV for AuSn and Sn–Co nearest across (its joined cell's furthest atom, of Au, moved 0.68 Å)", "another pair of endings ties with the first, in this ranking or in the potential's alone, so its values could have come first"], "bonding": "shortest distance across 2.29 Å (Au–Si, the film's atom first); contacts within 1.17 times their covalent radii and 0.7 Å of both atoms' shortest: Au–Si 5.2 per nm² at 2.29–2.53 Å, Sn–Co 5.2 per nm² at 2.53–2.92 Å, Au–Co 12.2 per nm² at 2.77–2.92 Å, Sn–Si 1.7 per nm² at 2.85 Å", "structure": {"cell_A": [[4.376, 0.0, 0.0], [0.0, 13.128, 0.0], [0.0, 0.0, 38.4]], "symbols": "Co Si Si Co Co Si Si Co Co Si Si Co Co Si Si Co Co Si Si Co Co Si Si Co Co Si Si Co Co Si Si Co Co Si Si Co Co Si Si Co Co Si Si Co Co Si Si Co Co Si Si Co Co Si Si Co Co Si Si Co Co Si Si Co Co Si Si Co Co Si Si Co Sn Au Sn Au Sn Au Sn Au Sn Au Sn Au Sn Au Sn Au Sn Au Sn Au Sn Au Sn Au Sn Au Sn Au Sn Au Sn Au", "substrate_atoms": 72, "positions_from_the_learned_potential_A": [[0.47, 1.76, 7.12], [2.67, 2.56, 7.05], [0.42, 3.94, 7.69], [2.64, 0.42, 7.92], [1.74, 2.65, 9.2], [3.97, 1.77, 9.19], [1.77, 0.41, 10.01], [3.92, 3.9, 10.09], [0.46, 1.72, 11.34], [2.6, 2.59, 11.38], [0.41, 3.97, 12.19], [2.64, 0.46, 12.24], [1.73, 2.64, 13.51], [3.97, 1.78, 13.56], [1.79, 0.4, 14.38], [3.92, 3.91, 14.41], [0.46, 1.71, 15.67], [2.61, 2.58, 15.74], [0.38, 3.94, 16.55], [2.65, 0.46, 16.58], [1.71, 2.6, 17.81], [3.94, 1.76, 18.07], [1.69, 0.42, 18.74], [3.89, 3.95, 18.68], [0.47, 6.13, 7.12], [2.67, 6.94, 7.05], [0.42, 8.32, 7.69], [2.64, 4.79, 7.92], [1.74, 7.03, 9.2], [3.97, 6.15, 9.19], [1.77, 4.78, 10.01], [3.92, 8.28, 10.09], [0.46, 6.1, 11.34], [2.6, 6.97, 11.38], [0.41, 8.34, 12.19], [2.64, 4.83, 12.24], [1.73, 7.02, 13.51], [3.97, 6.15, 13.56], [1.77, 4.78, 14.36], [3.92, 8.29, 14.42], [0.46, 6.1, 15.67], [2.6, 6.98, 15.73], [0.38, 8.33, 16.57], [2.64, 4.84, 16.53], [1.71, 7.03, 17.84], [3.91, 6.15, 18.01], [1.68, 4.86, 18.55], [3.9, 8.3, 18.77], [0.47, 10.51, 7.12], [2.67, 11.31, 7.05], [0.42, 12.69, 7.69], [2.64, 9.17, 7.92], [1.74, 11.4, 9.2], [3.97, 10.52, 9.19], [1.77, 9.16, 10.01], [3.92, 12.65, 10.09], [0.46, 10.47, 11.34], [2.6, 11.34, 11.38], [0.41, 12.72, 12.19], [2.64, 9.21, 12.24], [1.73, 11.4, 13.51], [3.97, 10.53, 13.56], [1.78, 9.16, 14.37], [3.92, 12.66, 14.43], [0.47, 10.47, 15.68], [2.61, 11.35, 15.75], [0.41, 12.72, 16.58], [2.64, 9.22, 16.59], [1.73, 11.39, 17.84], [4.01, 10.52, 17.97], [1.68, 9.17, 18.71], [3.87, 12.7, 18.74], [3.38, 2.41, 31.35], [1.2, 0.53, 31.03], [3.39, 12.07, 30.99], [1.19, 3.07, 29.62], [1.19, 0.64, 28.19], [3.38, 11.99, 28.04], [1.19, 10.17, 27.84], [3.38, 1.17, 26.44], [3.26, 11.78, 25.19], [3.41, 3.53, 24.87], [1.21, 1.72, 24.77], [1.03, 12.33, 23.46], [3.86, 3.37, 21.99], [1.8, 1.41, 22.09], [3.89, 13.06, 21.23], [1.66, 3.5, 20.42], [1.19, 8.97, 31.35], [3.39, 7.09, 31.03], [1.2, 5.5, 30.99], [3.38, 9.64, 29.62], [3.38, 7.21, 28.19], [1.19, 5.42, 28.04], [3.38, 3.61, 27.84], [1.19, 7.73, 26.44], [1.28, 5.28, 25.09], [1.1, 10.0, 24.93], [3.31, 8.24, 24.5], [3.58, 5.83, 23.21], [0.99, 9.91, 22.06], [3.3, 8.09, 21.61], [1.12, 6.75, 20.58], [3.04, 10.58, 20.3]], "relaxed_positions_A": [[0.47, 1.76, 7.12], [2.67, 2.56, 7.05], [0.42, 3.94, 7.69], [2.64, 0.42, 7.92], [1.74, 2.65, 9.2], [3.97, 1.77, 9.19], [1.77, 0.41, 10.01], [3.92, 3.9, 10.09], [0.46, 1.72, 11.34], [2.6, 2.59, 11.38], [0.41, 3.97, 12.19], [2.64, 0.46, 12.24], [1.73, 2.64, 13.51], [3.97, 1.78, 13.56], [1.78, 0.4, 14.38], [3.92, 3.91, 14.41], [0.46, 1.71, 15.71], [2.6, 2.58, 15.75], [0.38, 3.93, 16.55], [2.64, 0.45, 16.62], [1.71, 2.6, 17.86], [3.94, 1.76, 18.1], [1.68, 0.42, 18.77], [3.87, 3.97, 18.69], [0.47, 6.13, 7.12], [2.67, 6.94, 7.05], [0.42, 8.32, 7.69], [2.64, 4.79, 7.92], [1.74, 7.03, 9.2], [3.97, 6.15, 9.19], [1.77, 4.78, 10.01], [3.92, 8.28, 10.09], [0.46, 6.1, 11.34], [2.6, 6.97, 11.38], [0.41, 8.34, 12.19], [2.64, 4.83, 12.24], [1.73, 7.02, 13.51], [3.97, 6.15, 13.56], [1.77, 4.78, 14.36], [3.92, 8.3, 14.42], [0.45, 6.1, 15.7], [2.6, 6.98, 15.74], [0.38, 8.34, 16.58], [2.64, 4.83, 16.54], [1.71, 7.05, 17.88], [3.9, 6.17, 18.02], [1.66, 4.89, 18.52], [3.9, 8.31, 18.8], [0.47, 10.51, 7.12], [2.67, 11.31, 7.05], [0.42, 12.69, 7.69], [2.64, 9.17, 7.92], [1.74, 11.4, 9.2], [3.97, 10.52, 9.19], [1.77, 9.16, 10.01], [3.92, 12.65, 10.09], [0.46, 10.47, 11.34], [2.6, 11.34, 11.38], [0.41, 12.72, 12.19], [2.64, 9.21, 12.24], [1.73, 11.4, 13.51], [3.97, 10.53, 13.56], [1.78, 9.16, 14.38], [3.92, 12.67, 14.44], [0.46, 10.47, 15.71], [2.6, 11.35, 15.77], [0.4, 12.72, 16.6], [2.64, 9.21, 16.62], [1.72, 11.39, 17.89], [3.99, 10.53, 18.0], [1.67, 9.19, 18.72], [3.86, 12.71, 18.81], [3.42, 2.42, 31.34], [1.24, 0.54, 31.02], [3.43, 12.08, 30.97], [1.23, 3.08, 29.61], [1.23, 0.65, 28.18], [3.42, 12.0, 28.03], [1.23, 10.18, 27.83], [3.42, 1.18, 26.43], [3.32, 11.78, 25.16], [3.46, 3.51, 24.84], [1.24, 1.73, 24.78], [1.1, 12.37, 23.42], [3.8, 3.4, 21.97], [1.67, 1.49, 22.03], [3.75, 13.04, 21.31], [1.61, 3.66, 20.45], [1.24, 8.98, 31.34], [3.43, 7.1, 31.02], [1.24, 5.51, 30.97], [3.42, 9.65, 29.61], [3.42, 7.22, 28.18], [1.23, 5.43, 28.03], [3.42, 3.62, 27.83], [1.23, 7.74, 26.43], [1.29, 5.28, 25.11], [1.15, 10.01, 24.89], [3.36, 8.27, 24.54], [3.54, 5.84, 23.29], [0.97, 9.93, 22.06], [3.33, 8.07, 21.65], [1.16, 6.74, 20.63], [3.02, 10.55, 20.33]], "largest_force_eV_per_A": 0.025}, "run_times": ["structure search with the learned potential PET-MAD and D3 (104 atoms): 166 s on 16 vCPUs (AMD EPYC).", "r²SCAN+rVV10 relaxation of a slab in our DFT code, 5 runs (32 to 104 atoms): 45 to 547 s each on 16 vCPUs (AMD EPYC, Intel Xeon).", "r²SCAN+rVV10 single point of a slab in our DFT code, 5 runs (32 to 104 atoms): 38 to 343 s each on 16 vCPUs (AMD EPYC)."]}